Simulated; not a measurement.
{"formula": "Ni8Si2P", "space_group": "Immm", "property": "relaxed structure and formation energy", "method": {"name": "r²SCAN", "program": "dft", "known_error": "On alloys and other crystals with few anions or none in our tests, it missed measured formation enthalpies by 0.05 eV per atom and volumes by 1.5% on average. Its competing phases and elements may have used any of our builds. Put on one zero, their energies agreed within 0.13 meV per atom in nine of ten, but about one magnetic run in fifty ended in another state."}, "notes": ["A learned potential took the relaxation's first steps, and DFT finished it. No distortion of lower symmetry was looked for, except any that an order of spins or orbitals brings, so the crystal may be unstable against one.", "The hull is built from a list of measured and predicted phases of these elements, in the same method. Most of those were relaxed by a learned potential and then loosely by DFT, which in a few left the potential's cell as it was.", "In our tests the cohesive energies of 22 transition metals missed by 0.4 eV per atom on average, and a compound carries its elements' errors in proportion.", "The states at the Fermi level are averaged over about 0.1 eV.", "A label such as Ni1 counts that element's sites, in the structure's order.", "The formation energy is relative to ferromagnetic fcc Ni, diamond Si and black P (measured enthalpies usually start from red P or else from white P, which lies higher)."], "structure": {"cell": {"a": 3.627, "b": 6.343, "c": 10.289}, "sites": [["Ni", "4g", 0, 0.3112, 0], ["Ni", "4i", 0, 0, 0.137], ["Ni", "8l", 0, 0.2264, 0.3394], ["Si", "4j", 0.5, 0, 0.3111], ["P", "2b", 0, 0.5, 0.5]], "relaxed_in": "r²SCAN", "before_relaxation": {"source": "a calculated one from the Alexandria database", "space_group": "Immm", "cell": {"a": 3.675, "b": 6.447, "c": 10.328}, "sites": [["Ni", "4g", 0, 0.3142, 0], ["Ni", "4i", 0, 0, 0.1344], ["Ni", "8l", 0, 0.2248, 0.3395], ["Si", "4j", 0.5, 0, 0.3092], ["P", "2b", 0, 0.5, 0.5]]}}, "values": {"formation_energy_eV_per_atom": -0.384, "energy_above_hull_meV_per_atom": 91, "cohesive_energy_eV_per_atom": 4.92, "band_gap_eV": 0.0, "states_at_fermi_level_per_eV_per_atom": 0.47, "unenhanced_sommerfeld_coefficient_mJ_per_K2_per_mol_of_atoms": 1.11, "density_g_per_cm3": 7.81, "volume_Å3_per_atom": 10.76, "magnetic_order": "none", "dimensions_of_bonding": 3, "is_polar": false, "nearest_neighbours_Å": {"Ni–Si": 2.28, "Ni–P": 2.3}, "neighbours": {"Ni1": "2 Si at 2.28 Å, 7 Ni (1 at 2.39, 2 at 2.43 and 4 at 2.47 Å) and 2 P at 2.68 Å", "Ni2": "2 P at 2.30 Å, 8 Ni (2 at 2.43, 4 at 2.52 and 2 at 2.53 Å) and 2 Si at 2.55 Å", "Ni3": "3 Si at 2.33 Å, 1 P at 2.40 Å and 8 Ni at 2.47 to 2.87 Å", "Si": "10 Ni (2 at 2.28, 6 at 2.33 and 2 at 2.55 Å)", "P": "12 Ni (4 at 2.30, 4 at 2.40 and 4 at 2.68 Å) [distorted PNi₁₂ cuboctahedron]"}, "shortest_distances_of_other_pairs_Å": {"Si–Si": 3.63}, "lowest_mixture_of_other_formulas": [{"formula": "Ni5SiP", "space_group": "P4/mmm", "share_of_atoms": 0.636, "formation_energy_eV_per_atom": -0.497, "structure_is_from": "Alexandria"}, {"formula": "Ni3Si", "space_group": "Pm-3m", "share_of_atoms": 0.364, "formation_energy_eV_per_atom": -0.437, "structure_is_from": "the Materials Project"}], "energy_above_that_mixture_meV_per_atom": 91}, "notes_on_the_results": {"notes": ["Another structure of this formula, one from Alexandria in space group C2/m, lies 50 meV per atom below the crystal. That structure has a formation energy of −0.435 eV per atom and 10.8 Å³ per atom, and is listed with 11 atoms in its primitive cell. On its own mesh of k-points, that structure's gap is zero in r²SCAN.", "No lower state came from starting with parallel or opposed spins."]}, "run_times": {"relaxation_and_ground_state": ["The learned potential PET-OMat, first guess at the structure, which DFT may not use (11 atoms): 11 s on 4 vCPUs (Intel Xeon).", "r²SCAN single point, 9 runs (11 atoms): from 15 s (300 k-points, light settings) to 47 s (300 k-points, spin-polarised, light settings) on 4 vCPUs (Intel Xeon), summing to 4.2 min.", "r²SCAN single point, 4 runs (22 atoms, spin-polarised, light settings): from 13 s to 30 s (both of those: 144 k-points) on 16 vCPUs, summing to 80 s.", "r²SCAN relaxation, 2 runs (11 atoms): 5 s (324 k-points, 6 steps) and 16 s (768 k-points, 5 steps) on 16 vCPUs.", "r²SCAN single point with band energies (11 atoms, 384 k-points, bands at 299 k-points): 18 s on 16 vCPUs (Intel Xeon).", "Together these used 49 vCPU-minutes."]}}